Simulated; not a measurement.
{"formula": "ZrMn6Sn6", "space_group": "P6/mmm", "property": "electric field gradients and quadrupole couplings", "method": {"name": "r²SCAN", "program": "dft", "known_error": "In our tests on 74 crystals, none a known magnet or with a U, 83 quadrupole couplings lay typically 10% from the measured ones, but small ones can be far off, and in four salts with nearly degenerate d orbitals Fe's Mössbauer splittings were mostly 1.6 to 3 times too large."}, "notes": ["The gradients are for atoms at rest. Vzz is the tensor's principal value of largest size. A coupling is the size of eQVzz/h, for the isotope's tabulated quadrupole moment Q (Stone, IAEA, INDC(NDS)-0833, 2021). A site's number counts its element's sites in the structure's order.", "Spin–orbit coupling is left out, which can move the gradients at and beside Sn. In our tests it moved some heavy elements' by next to nothing, and Bi's in Bi₂Se₃ by over half.", "The gradients are those of the magnetic state, whose order, uneven filling of the orbitals or slight distortion can give a site a gradient or an asymmetry that the structure's symmetry forbids. Where it makes a site's atoms differ, the largest is given. An NQR line leaves out the hyperfine field of that order, which would split it.", "The remaining notes are on the crystal's structure and ground state.", "r²SCAN can give a metal moments that are too large, or that the real one lacks, and can choose the wrong order.", "r²SCAN's large moments on Mn made several metals' volumes over 5% too large in our tests."], "caution": "Some of these results are doubtful; see the notes after them.", "structure": {"cell": {"a": 5.562, "c": 9.138}, "sites": [["Zr", "1a", 0, 0, 0], ["Mn", "6i", 0.5, 0, 0.2453], ["Sn", "2c", "1/3", "2/3", 0], ["Sn", "2d", "1/3", "2/3", 0.5], ["Sn", "2e", 0, 0, 0.3286]], "relaxed_in": "r²SCAN", "starting_structure": "a calculated one from the Materials Project"}, "values": {"sites": {"Zr": {"Vzz_1e21_V_per_m2": 1.01, "asymmetry": 0.0, "isotope": "91Zr", "quadrupole_coupling_size_MHz": 4.28, "highest_NQR_line_MHz": 1.28}, "Mn": {"Vzz_1e21_V_per_m2": -3.35, "asymmetry": 0.32, "Vzz_axis": "at right angles to c", "isotope": "55Mn", "quadrupole_coupling_size_MHz": 26.7, "highest_NQR_line_MHz": 7.86}, "Sn1": {"Vzz_1e21_V_per_m2": -10.3, "asymmetry": 0.0}, "Sn2": {"Vzz_1e21_V_per_m2": -18.0, "asymmetry": 0.0}, "Sn3": {"Vzz_1e21_V_per_m2": 1.12, "asymmetry": 0.0}}}, "ground_state": {"method": "r²SCAN", "program": "dft", "energy_above_hull_meV_per_atom": 7, "magnetic_order": "antiferromagnetic"}, "notes_on_the_results": {"notes": ["By Löwdin's projections, Mn's d orbitals hold 5.72 electrons, and dxy + dx²−y² − (dxz + dyz)/2 − dz² is −0.06, with z along the axis of Vzz. These counts move charge from anions to cations, so they compare only between sites with like neighbours, and to about 0.03 electron. A positive imbalance makes Vzz more positive, but uneven p orbitals, which aren't counted, often outweigh it.", "At Zr, Sn1, Sn2 and Sn3, a coarser mesh of k-points may change the gradient by up to a quarter, or by 0.04 × 10²¹ V/m² where it is small."]}, "run_times": {"this_property": ["r²SCAN single point with electric field gradients, 2 runs (26 atoms, spin-polarised): 61 s (243 k-points) and 61 s (192 k-points) on 16 vCPUs (AMD EPYC).", "r²SCAN single point (26 atoms, 243 k-points, spin-polarised): 69 s on 16 vCPUs (AMD EPYC).", "Together these used 51 vCPU-minutes."]}}